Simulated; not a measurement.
{"formula": "Y2Cu3Ag", "space_group": "P4mm", "property": "electric field gradients and quadrupole couplings", "method": {"name": "r²SCAN", "program": "dft", "known_error": "In our tests on 74 crystals, 83 quadrupole couplings of various elements lay typically 10% from the measured ones, and within 25% four times in five, though small ones can be far off."}, "notes": ["The gradients are for atoms at rest. Vzz is the tensor's principal value of largest size. A coupling is the size of eQVzz/h, for the isotope's tabulated quadrupole moment Q (Stone, IAEA, INDC(NDS)-0833, 2021). A site's number counts its element's sites in the structure's order."], "caution": "Some of these results are doubtful; see the notes after them.", "structure": {"cell": {"a": 3.509, "c": 8.965}, "sites": [["Y", "1a", 0, 0, 0], ["Y", "1b", 0.5, 0.5, 0.4811], ["Cu", "1a", 0, 0, 0.3098], ["Cu", "1a", 0, 0, 0.6596], ["Cu", "1b", 0.5, 0.5, 0.1715], ["Ag", "1b", 0.5, 0.5, 0.8059]], "relaxed_in": "r²SCAN", "starting_structure": "a calculated one from the Open Quantum Materials Database"}, "values": {"sites": {"Y1": {"Vzz_1e21_V_per_m2": null}, "Y2": {"Vzz_1e21_V_per_m2": null}, "Cu1": {"Vzz_1e21_V_per_m2": 0.42, "asymmetry": 0.0, "Vzz_axis": "along c (towards a neighbouring Y)", "isotope": "63Cu", "quadrupole_coupling_size_MHz": 2.24, "highest_NQR_line_MHz": 1.12}, "Cu2": {"Vzz_1e21_V_per_m2": -0.84, "asymmetry": 0.0, "Vzz_axis": "along c (along its bonds to Cu and Y)", "isotope": "63Cu", "quadrupole_coupling_size_MHz": 4.49, "highest_NQR_line_MHz": 2.25}, "Cu3": {"Vzz_1e21_V_per_m2": 0.71, "asymmetry": 0.0, "Vzz_axis": "along c (towards a neighbouring Y)", "isotope": "63Cu", "quadrupole_coupling_size_MHz": 3.8, "highest_NQR_line_MHz": 1.9}, "Ag": {"Vzz_1e21_V_per_m2": 0.78, "asymmetry": 0.0}}}, "ground_state": {"method": "r²SCAN", "program": "dft", "energy_above_hull_meV_per_atom": 98, "magnetic_order": "none"}, "notes_on_the_results": {"notes": ["In 10²¹ V/m², Vzz comes out as −0.05 (asymmetry 0.00) at Y1 and +0.08 (asymmetry 0.00) at Y2. That isn't given as a value, since it changes much with the k-points.", "By Löwdin's projections, Cu1's d orbitals hold 9.72 electrons, and dxy + dx²−y² − (dxz + dyz)/2 − dz² is +0.01, with z along the axis of Vzz; Cu2's d orbitals hold 9.75 electrons, and dxy + dx²−y² − (dxz + dyz)/2 − dz² is +0.01, with z along the axis of Vzz; Cu3's d orbitals hold 9.72 electrons, and dxy + dx²−y² − (dxz + dyz)/2 − dz² is +0.01, with z along the axis of Vzz. These counts move charge from anions to cations, so they compare only between sites with like neighbours, and to about 0.03 electron. A positive imbalance makes Vzz more positive, but uneven p orbitals, which aren't counted, often outweigh it.", "At Ag, a coarser mesh of k-points may change the gradient by up to a quarter, or by 0.04 × 10²¹ V/m² where it is small."]}, "run_times": {"this_property": ["r²SCAN single point with electric field gradients (6 atoms, 3,468 k-points): 34 s on 16 vCPUs (Intel Xeon).", "r²SCAN single point with electric field gradients (6 atoms, 1,620 k-points): 67 s on 4 vCPUs (Intel Xeon).", "r²SCAN single point (6 atoms, 784 k-points): 38 s on 4 vCPUs (Intel Xeon).", "Together these used 16 vCPU-minutes."]}}